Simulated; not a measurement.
{"formula": "HfZrO4", "space_group": "P2_1", "property": "electronic permittivity and Born charges", "method": {"name": "HSE06 perturbation theory, with the ions held, on the structure from r²SCAN", "program": "dft", "known_error": "In our tests of HSE06 on 19 crystals without moments, the electronic permittivity was typically 2% from the measured one, and at worst 35% too low."}, "notes": ["Those differ slightly, which adds to the error of any difference between the runs, and can by itself fail a check.", "The indices and the reflectance, at normal incidence, hold well below the gap and above the vibrations, and the polarisability is by Clausius and Mossotti's relation. A single permittivity is a mean over directions, and the single index and the reflectance follow from the mean electronic permittivity. The principal indices are listed lowest first, and the birefringence is their spread.", "Tensors have x along a and y in the plane of a and b, and a Born tensor is that of the atom at its site's listed position, with a row for each direction of the field. An element's sites are numbered in the structure's order.", "The structure's stability wasn't tested in HSE06.", "The values leave out spin–orbit coupling.", "The remaining notes are on the crystal's structure and ground state.", "The gap in r²SCAN is typically 20 to 30% too narrow, by our tests."], "caution": "Some of these results are doubtful; see the notes after them.", "structure": {"cell": {"a": 5.051, "b": 5.078, "c": 5.267, "beta": 90.03}, "sites": [["Hf", "2a", 0.2324, 0, 0.032], ["Zr", "2a", 0.2341, 0.5011, 0.4687], ["O", "2a", 0.0367, 0.2498, 0.7327], ["O", "2a", 0.0386, 0.7501, 0.7709], ["O", "2a", 0.428, 0.1387, 0.3662], ["O", "2a", 0.4338, 0.6433, 0.133]], "relaxed_in": "r²SCAN", "starting_structure": "an ordered model of a disordered alloy, made by putting other elements into a structure from the Materials Project or the Crystallography Open Database and relaxing it with the learned potential PET-OMat"}, "values": {"electronic_permittivity": 4.56, "refractive_index": 2.14, "principal_refractive_indices": [2.116, 2.122, 2.168], "birefringence": 0.052, "reflectance_below_the_gap": 0.131, "electronic_polarisability_Å3_per_formula_unit": 8.75, "electronic_permittivity_tensor": [[4.7, 0, 0.01], [0, 4.5, 0], [0.01, 0, 4.48]], "born_charges_e": [{"site": "Hf", "mean": 5.19, "tensor": [[5.4, 0.19, 0.34], [0.21, 4.98, 0.04], [0.01, -0.07, 5.19]]}, {"site": "Zr", "mean": 5.26, "tensor": [[5.57, 0.13, -0.29], [0.26, 5.13, -0.03], [0.03, 0, 5.09]]}, {"site": "O1", "mean": -2.59, "tensor": [[-2.55, -0.26, 0.11], [-0.22, -2.55, 0.26], [0.14, 0.21, -2.66]]}, {"site": "O2", "mean": -2.57, "tensor": [[-2.51, -0.23, -0.11], [-0.18, -2.53, -0.25], [-0.16, -0.25, -2.67]]}, {"site": "O3", "mean": -2.66, "tensor": [[-2.99, 0.73, -0.78], [0.72, -2.54, -0.3], [-0.95, -0.28, -2.46]]}, {"site": "O4", "mean": -2.63, "tensor": [[-2.92, 0.69, 0.73], [0.65, -2.48, 0.29], [0.92, 0.27, -2.49]]}]}, "ground_state": {"method": "r²SCAN", "program": "dft", "energy_above_hull_meV_per_atom": 19, "magnetic_order": "none"}, "notes_on_the_results": {"notes": ["The field's k-mesh was a little too coarse. So HSE06's response is corrected by two thirds of the change that r²SCAN shows from that mesh to a converged one, since HSE06's electronic permittivity changed by about that share in our tests. Uncorrected, the mean electronic permittivity is 4.55."]}, "run_times": {"this_property": ["HSE06 single point (12 atoms, 3×3×3 k-mesh): 13 s on 16 vCPUs (AMD EPYC).", "HSE06 DFPT permittivity and Born charges with their ground state (12 atoms, 3×3×3 k-mesh): 3.7 min on 16 vCPUs (AMD EPYC).", "r²SCAN DFPT permittivity and Born charges with their ground state (12 atoms, 3×3×3 k-mesh): 62 s on 4 vCPUs (AMD EPYC).", "r²SCAN DFPT permittivity and Born charges with their ground state (12 atoms, 90 k-points, 90-point k-mesh for the density and further k-points of its own for the field's response): 8 s on 16 vCPUs (AMD EPYC).", "Together these used 69 vCPU-minutes."]}}